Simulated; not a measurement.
{"formula": "TaVPt6", "space_group": "P4/mmm", "property": "plasma frequency and Fermi velocity", "method": {"name": "r²SCAN", "program": "The DFT code and BoltzTraP2 26.3.1", "known_error": "In our tests on 28 metals, its plasma frequencies missed the measured ones by 13% in the median and were mostly too high, most of all in the magnets Fe and FeSn, at 1.7 and 2.6 times the measured."}, "notes": ["BoltzTraP2 interpolated the bands from 2601 irreducible k-points. The sums over the Fermi surface are at 300 K, without spin–orbit coupling. The plasma frequency is Drude's, unscreened. All electrons are taken to have one mean free path λ, which isn't calculated. Correlations that make electrons heavier are left out.", "These are the figures of the magnetic order that is given, and can change much with that order.", "The remaining notes are on the crystal's structure and ground state.", "r²SCAN can give a metal moments that are too large, or that the real one lacks, and can choose the wrong order."], "values": {"plasma_frequency_eV": 2.52, "rms_fermi_velocity_1e5_m_per_s": 3.53, "resistivity_times_mean_free_path_1e-16_ohm_m2": 34.2, "lowest_plasma_frequency_eV": 2.34, "highest_plasma_frequency_eV": 2.6, "resistivity_times_mean_free_path_along_best_axis_1e-16_ohm_m2": 32.0, "resistivity_times_mean_free_path_along_worst_axis_1e-16_ohm_m2": 39.8, "spin_polarisation_of_current_percent": 26}, "structure": {"cell": {"a": 3.948, "c": 7.866}, "sites": [["Ta", "1a", 0, 0, 0], ["V", "1b", 0, 0, 0.5], ["Pt", "1c", 0.5, 0.5, 0], ["Pt", "1d", 0.5, 0.5, 0.5], ["Pt", "4i", 0, 0.5, 0.2477]], "relaxed_in": "r²SCAN", "starting_structure": "a calculated one from the Alexandria database"}, "ground_state": {"method": "r²SCAN", "program": "dft", "energy_above_hull_meV_per_atom": 27, "magnetic_order": "ferromagnetic"}, "notes_on_the_results": {"notes": ["The plasma frequency is 2.60 eV in the ab plane and 2.34 along c, with a root mean square of 2.52.", "The resistivity times λ is 32.0 × 10⁻¹⁶ Ω m² in the ab plane and 39.8 along c, with a harmonic mean of 34.2.", "The mean plasma frequency is 2.00 eV for the majority spin and 1.53 eV for the minority spin, which add in squares. In these sums the two spins have 0.26 and 0.04 states per eV and atom, with root-mean-square velocities of 3.02 and 5.86 × 10⁵ m/s. With one relaxation time, the current's spin polarisation is 26%, in favour of the majority spin."]}, "run_times": {"this_property": ["r²SCAN single point with band energies, 14 runs (8 atoms, 784 k-points, spin-polarised): from 9 s (bands at 72 k-points) to 61 s (bands at 320 k-points) on 16 vCPUs, summing to 5.9 min.", "BoltzTraP2, band interpolation and Boltzmann transport, 5 runs (8 atoms, 17 bands): from 6 s (72 irreducible k-points) to 59 s (2,601 irreducible k-points) on 4 vCPUs (Intel Xeon), summing to 1.7 min.", "Together these used 1.7 vCPU-hours."]}}